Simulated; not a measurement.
{"formula": "La2CuAl3", "space_group": "P6_3/mmc", "property": "orbital make-up of the electronic states", "method": {"name": "r²SCAN, with Löwdin's projections of the states", "program": "our DFT code", "known_error": "In our tests on 61 crystals, our DFT code and VASP agreed within 0.05 eV on a centre and 1 point on a share nine times in ten, but another choice of orbitals often changes a share by 10 to 60% of itself, and typically moves a centre by 0.1 eV, or by 0.3 for an early metal's d and 0.7 for a metal's p."}, "notes": ["Our DFT code projects the states on free atoms' orbitals, made orthogonal by Löwdin's method, and our own script averages over energy, so counts and shares are approximate.", "A shell's centre is the mean energy of the middle 80% of its filled states, over all its element's atoms, and its marks are the means around their 10% and 90% points. Its count includes its share of the bonds, so a formally empty shell has one too.", "Energies are from the Fermi level, and states are counted down to −12 eV, or −17 for La 5d and Al 3p. A shell may have gaps between its marks, so its centre is a mean and needn't be a level. Weight in a distant band can pull a mark far out, and the centre too.", "Densities of states are of both spins, and are converged to about 5%, except beside narrow peaks and in dips. Those at the Fermi level are averaged over about 0.1 eV, so beside a steep edge they take in its tail.", "The rest of the states lies in shells that aren't named, such as most elements' outer s, or in no orbital, as between the atoms. Most metals' empty p shells aren't projected on, so their neighbours' counts and shares take in part of that weight.", "The d shell of La is wide enough to take in part of the neighbours' states, so its weight in the filled states and at the Fermi level can be too high.", "The f shell of La is empty in the free atom, so its count is mixed in from other states, and its weight in the filled states and at the Fermi level depends much on the projection."], "values": {"filled_shells": {"La 5d": {"electrons_per_atom": 2.5, "centre_eV": -2.0, "lower_mark_eV": -5.5, "upper_mark_eV": -0.3}, "La 4f": {"electrons_per_atom": 0.2, "centre_eV": -1.32, "lower_mark_eV": -3.9, "upper_mark_eV": -0.2}, "Cu 3d": {"electrons_per_atom": 9.7, "centre_eV": -3.1, "lower_mark_eV": -3.6, "upper_mark_eV": -2.5}, "Al 3p": {"electrons_per_atom": 2.1, "centre_eV": -2.5, "lower_mark_eV": -6.2, "upper_mark_eV": -0.5}}, "states_at_the_fermi_level_per_eV_per_atom": 0.51, "mean_states_per_eV_per_atom_in_ranges_from_the_fermi_level": {"−1.5 to 0 eV": 0.63, "−0.3 to 0 eV": 0.59, "0 to 0.3 eV": 0.43, "0 to 1.5 eV": 0.56}, "shares_at_the_fermi_level_percent": {"La 5d": 50, "Al 3p": 28, "La 4f": 5, "Cu 3d": 4, "the rest": 12}, "states_at_the_fermi_level_per_eV_per_atom_of_its_element": {"La 5d": 0.75, "La 4f": 0.083, "Cu 3d": 0.12, "Al 3p": 0.29}}, "structure": {"cell": {"a": 5.801, "c": 8.777}, "sites": [["La", "4f", "1/3", "2/3", 0.0761], ["Cu", "2a", 0, 0, 0], ["Al", "6h", 0.8375, 0.675, 0.25]], "relaxed_in": "r²SCAN", "starting_structure": "a calculated one from the Alexandria database"}, "ground_state": {"method": "r²SCAN", "program": "our DFT code", "energy_above_hull_meV_per_atom": 37, "magnetic_order": "none"}, "notes_on_the_results": {"notes": ["Within 1.5 eV of the Fermi level the density of states, per eV and atom and averaged over about 0.1 eV, is highest (0.98) at the upper end of that range. Within 1.5 eV of the Fermi level it is lowest (0.41) at +0.10 eV."]}, "run_times": {"this_property": ["Our DFT code, r²SCAN single point with density of states (12 atoms, 196 k-points, 1,352-point k-mesh for the density of states): 14 s on 16 vCPUs (AMD EPYC)."]}}